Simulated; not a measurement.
{"what": "The passage of one Cu atom through monolayer 1T-HfSe₂ with no defect.", "series": ["Metals through monolayer 1T-HfSe₂ with no defect (the metal changes)", "Cu through openings in monolayer 1T-HfSe₂ (the opening changes)", "Cu through sheets with no defect (the sheet changes)"], "method": "Plane-wave PAW DFT in our DFT code, with a smooth cutoff about 450 eV, Gaussian smearing of 0.01 eV, a dipole correction and a search for lower electronic states at each minimum and top. Structures, and every value that names no other method, are from r²SCAN+rVV10 on Γ alone, at its own lattice constant. The values of HSE06+rVV10, rev-vdW-DF2, RPBE are single points at those structures, and not their own minima or saddles. HSE06's rVV10 has our DFT code's own fitted damping. RPBE has no dispersion. Each value under energies includes the change that r²SCAN+rVV10 gave on a Γ-centred 3×3 k-mesh. The periodic cell is neutral, with one guest, and the sheet free-standing, with no substrate, metal film or field. Energies are static, with no zero-point or thermal terms, and with collinear spin and no spin–orbit coupling.", "search": "The learned potential PET-MAD-S 1.6 proposed the structures: it dropped the atom on up to ten spots of each face (or of one, where they're alike) and put it at 16 random places in the sheet, all within 2.5 Å of the cell's middle, and relaxed 8 ways through, of which 1 had its minima relaxed in DFT. The minima and tops given here were then relaxed in r²SCAN+rVV10, with every atom free and the cell fixed, the tops by a climbing elastic band. The atom was also dropped on any of the usual sites that those lacked in r²SCAN+rVV10 itself. The path is the lowest over all those hops, which may be joined through copies by symmetry. Hops that looked far lower than the highest weren't climbed. No path was tried on which the atom stays behind in place of one of the sheet's, so a lower route may exist.", "lab_check": "The barriers are unchecked, as we found no measured one for a metal's passage through a known opening. Against related measurements, mostly on supported sheets or bulk crystals, r²SCAN+rVV10 missed two of our marks. Taking a top under the free atom's energy plus 0.3 eV as passable, it gave 4 of 5 reported outcomes (3 of them inferred with DFT's help), but not the only one that was blocked, Au at bilayer silica. For K on graphene it gave a binding 46% (0.46 eV) stronger, and a height just over 7% lower, than those on graphite, against marks of 25% and 7%. It met our marks on 6 bond lengths in graphene's holes (1.2% off on average; 4 are EXAFS fits of N-doped carbon powders) and on adatoms' sites and magnetism (5 of 6 right, but not Co's site).", "known_errors": "The search can miss a lower path or minimum. A second one, with other random starts and twice the effort, moved 5 of 58 random cases' barriers by over 0.1 eV: one down by 0.4 eV (53%), and four up by 8 to 14%. Another learned potential led DFT to a barrier over 0.1 eV lower in 2 of 27 (by 4 to 5%), and to such a deeper minimum in 1 of 28 (by 7% of its binding). Cells about twice as large moved 10 barriers by 0.05 eV on average (1.5% of their mean, but 45% of the smallest), and their binding energies by up to 7%, though the cases that depend most on the k-mesh weren't among them. In 4 cases VASP, on the same structures, differed by up to 0.02 eV in the barrier (at most 8%) and up to 0.13 eV in the binding energy (29% of that one).", "definitions": "A minimum counts if the guest has pulled none of the sheet's atoms from its place, or else only where no other was found. A landing is the lowest such one that an atom dropped from that side relaxed into, which can lie within the sheet, or at which the proposed paths stopped at over 2.1 Å from the middle on that side, if the way from there has the same top. A barrier is the path's top over that landing, so it leaves out the energy to get away again afterwards. The binding energy is the free atom's and the empty sheet's, less that of the deepest minimum that counts, which needn't lie on the path. A height is over the sheet's middle plane, as that lies about the atom. The solid metal is fcc Cu.", "doubts": ["Some of these results are doubtful; see the notes after them."], "empty_sheet": {"cell": "Hf16Se32", "unstrained_lattice_constant_A": 3.755, "faces_are_alike": true, "widest_straight_channel_radius_to_the_nuclei_A": 1.24, "cell_moment_muB": {"r²SCAN+rVV10": 0.0, "HSE06+rVV10": 0.0, "rev-vdW-DF2": 0.0, "RPBE": 0.0}, "highest_filled_and_lowest_empty_level_from_the_upper_vacuum_eV": {"r²SCAN+rVV10": [-5.88, -4.96], "HSE06+rVV10": [-6.13, -4.84]}}, "free_atom_moment_muB": {"r²SCAN+rVV10": 1.0, "HSE06+rVV10": 1.0, "rev-vdW-DF2": 1.0, "RPBE": 1.0}, "energies": {"barrier_from_above_eV": {"r²SCAN+rVV10": 2.15, "HSE06+rVV10": 2.19, "rev-vdW-DF2": 1.8, "RPBE": 1.9}, "binding_energy_eV": {"r²SCAN+rVV10": 2.87, "HSE06+rVV10": 2.43, "rev-vdW-DF2": 2.54, "RPBE": 1.99}, "top_over_the_free_atom_eV": {"r²SCAN+rVV10": -0.72, "HSE06+rVV10": -0.24, "rev-vdW-DF2": -0.73, "RPBE": -0.09}, "deepest_minimum_over_the_solid_metal_eV": {"r²SCAN+rVV10": 1.27}, "top_over_the_solid_metal_eV": {"r²SCAN+rVV10": 3.42}}, "agreement": {"barrier_from_above": "The 4 functionals span 0.39 eV (18% of r²SCAN+rVV10's value), and agree on the sign.", "binding_energy": "The 4 functionals span 0.88 eV (31% of r²SCAN+rVV10's value), and agree on the sign.", "top_over_the_free_atom": "The 4 functionals span 0.64 eV (89% of r²SCAN+rVV10's value), and agree on the sign."}, "rates": {"about": "log₁₀ of the passages a second of an atom at the upper landing, by Arrhenius's law with an assumed, and not calculated, attempt frequency of 10¹³ per second. It leaves out getting away on the far side, and the atom's leaving by easier ways.", "at_100_C": {"r²SCAN+rVV10": -16.0, "HSE06+rVV10": -16.6, "rev-vdW-DF2": -11.3, "RPBE": -12.7, "spread_in_decades": 5.3}, "at_400_C": {"r²SCAN+rVV10": -3.1, "HSE06+rVV10": -3.4, "rev-vdW-DF2": -0.5, "RPBE": -1.2, "spread_in_decades": 2.9}}, "landing_from_above": {"height_A": 1.79, "nearest_neighbours_A": {"Se": [2.31, 2.31, 2.31], "Hf": [2.87, 2.87, 2.87]}, "guest_hirshfeld_moment_muB": 0.02, "guest_bader_charge_e": 0.27, "largest_move_of_a_sheet_atom_A": 0.16, "cell_moment_muB": {"r²SCAN+rVV10": 1.0, "HSE06+rVV10": 1.0, "rev-vdW-DF2": 1.0, "RPBE": 1.0}, "about_the_moments": "On the finer k-mesh r²SCAN+rVV10 gives the cell 0.78 μB, so these moments, and the splitting of any levels, come partly from the coarser one.", "highest_filled_and_lowest_empty_level_from_the_upper_vacuum_eV": {"r²SCAN+rVV10": [-5.03, -4.89], "HSE06+rVV10": [-5.08, -4.77]}}, "top_of_the_path": {"height_A": -0.41, "nearest_neighbours_A": {"Se": [2.24, 2.45], "Hf": [2.49, 2.63, 2.83]}, "guest_hirshfeld_moment_muB": 0.01, "guest_bader_charge_e": 0.14, "sheet_bonds_opened": ["Hf–Se from 2.67 to 4.62 Å"], "largest_move_of_a_sheet_atom_A": 1.01, "cell_moment_muB": {"r²SCAN+rVV10": 1.0, "HSE06+rVV10": 1.0, "rev-vdW-DF2": 1.0, "RPBE": 1.0}, "about_the_moments": "On the finer k-mesh r²SCAN+rVV10 gives the cell 0.33 μB, so these moments, and the splitting of any levels, come partly from the coarser one.", "highest_filled_and_lowest_empty_level_from_the_upper_vacuum_eV": {"r²SCAN+rVV10": [-5.0, -4.86], "HSE06+rVV10": [-5.05, -4.75]}, "energy_of_bending_the_sheet_alone_eV": 2.11}, "path": {"about": "From above to below, in r²SCAN+rVV10, without the finer mesh. Energies count from the landing from above, and the images' include the smearing's entropy.", "steps": [{"minimum_eV": 0.0, "height_A": 1.79, "nearest_neighbours_A": {"Se": [2.31, 2.31, 2.31], "Hf": [2.87, 2.87, 2.87]}}, {"hop": "climbed", "top_eV": 1.75, "images_height_A": [1.79, 1.28, 0.82, 0.34, -0.41, -0.94, -1.19, -1.51, -1.79], "images_eV": [0.0, 0.25, 0.79, 1.31, 1.75, 1.08, 0.51, 0.23, 0.0], "images_cell_moment_muB": [1.0, 1.0, 1.0, 1.0, 1.0, 1.0, 1.0, 1.0, 1.0]}, {"minimum_eV": 0.0, "height_A": -1.79, "nearest_neighbours_A": {"Se": [2.31, 2.31, 2.31], "Hf": [2.87, 2.87, 2.87]}}]}, "structures": {"about": "Cartesian positions in Å, from r²SCAN+rVV10, of the guest and of 24 of the sheet's atoms about its way.", "cell": [[15.019, 0.0, 0.0], [-7.51, 13.007, 0.0], [0.0, 0.0, 17.0]], "empty": ["Hf -0.94 1.63 0.00", "Se 0.94 0.54 1.56", "Se -0.94 -0.54 -1.55", "Hf -2.82 4.88 0.00", "Se -0.94 3.79 1.56", "Se -2.82 2.71 -1.56", "Hf 0.94 -1.63 0.00", "Se 2.82 -2.71 1.55", "Se 0.94 -3.79 -1.56", "Hf 2.81 1.63 0.00", "Se 4.69 0.54 1.56", "Se 2.82 -0.54 -1.56", "Hf 0.94 4.88 0.00", "Se 2.82 3.79 1.55", "Se 0.94 2.71 -1.56", "Hf 4.69 -1.62 0.00", "Se -4.69 -2.71 1.56", "Hf -4.69 1.62 0.00", "Se -2.82 0.54 1.56", "Se -4.69 -0.54 -1.56", "Hf -0.94 -4.88 0.00", "Hf -2.82 -1.62 0.00", "Se -0.94 -2.71 1.56", "Se -2.82 -3.79 -1.55"], "landing_from_above": ["Cu -0.94 -0.54 1.84", "Hf -0.93 1.67 0.02", "Se 1.05 0.61 1.65", "Se -0.94 -0.54 -1.50", "Hf -2.82 4.89 0.00", "Se -0.94 3.80 1.59", "Se -2.80 2.71 -1.55", "Hf 0.97 -1.65 0.02", "Se 2.83 -2.72 1.59", "Se 0.95 -3.78 -1.55", "Hf 2.85 1.65 -0.06", "Se 4.69 0.55 1.54", "Se 2.81 -0.56 -1.55", "Hf 0.94 4.90 0.01", "Se 2.83 3.79 1.54", "Se 0.92 2.71 -1.55", "Hf 4.70 -1.62 0.00", "Se -4.70 -2.72 1.59", "Hf -4.74 1.65 -0.06", "Se -2.93 0.60 1.64", "Se -4.68 -0.56 -1.55", "Hf -0.94 -4.93 -0.06", "Hf -2.85 -1.64 0.02", "Se -0.93 -2.84 1.65", "Se -2.82 -3.78 -1.55"], "top_of_the_path": ["Cu -0.68 0.17 -0.52", "Hf -1.00 2.28 0.76", "Se 0.82 0.41 1.40", "Se -0.94 -1.22 -2.25", "Hf -2.91 5.07 0.20", "Se -0.94 4.32 2.11", "Se -2.64 2.81 -1.21", "Hf 0.97 -1.88 -0.39", "Se 2.75 -2.69 1.43", "Se 1.00 -4.09 -1.74", "Hf 2.81 1.63 0.03", "Se 4.65 0.51 1.55", "Se 2.82 -0.45 -1.65", "Hf 1.01 5.06 0.18", "Se 2.84 3.77 1.66", "Se 0.70 2.76 -1.20", "Hf 4.70 -1.62 -0.11", "Se -4.61 -2.68 1.40", "Hf -4.69 1.63 0.03", "Se -2.71 0.38 1.37", "Se -4.69 -0.44 -1.65", "Hf -0.95 -5.02 -0.07", "Hf -2.74 -1.78 -0.41", "Se -0.92 -2.71 1.28", "Se -2.86 -4.05 -1.74"]}, "notes_on_the_results": {"doubts": ["The finer k-mesh moved r²SCAN+rVV10's barrier from 1.75 to 2.15 eV, so it probably depends on the cell's size too. On that mesh the guest leaves a band partly filled, which at this coverage costs an energy that a lone atom wouldn't pay."]}, "run_times": ["relaxation with r²SCAN+rVV10 in our DFT code (3 atoms): 8 s on 8 vCPUs (AMD EPYC).", "starting structures, relaxed by the learned potential PET-MAD-S 1.6 (48 atoms): 27 s on 4 vCPUs (AMD EPYC).", "r²SCAN+rVV10 relaxations in our DFT code, with searches for lower electronic states, 6 runs (48 to 49 atoms): 54 to 143 s each on 16 vCPUs (AMD EPYC).", "a search for resting places and paths, by the learned potential PET-MAD-S 1.6 (49 atoms): 289 s on 8 vCPUs (Intel Xeon).", "r²SCAN+rVV10 climbing elastic band in our DFT code, with a search for lower electronic states at its top (49 atoms): 566 s on 16 vCPUs (AMD EPYC).", "single points in our DFT code, with searches for lower electronic states, by r²SCAN+rVV10, rev-vdW-DF2, RPBE, 4 runs (1 to 49 atoms): 31 to 670 s each on 16 vCPUs (AMD EPYC).", "HSE06+rVV10 single point in our DFT code, started from r²SCAN+rVV10's, with searches for lower electronic states, 4 runs (1 to 49 atoms): 22 to 44 s each on one H200.", "single points in our DFT code, with searches for lower electronic states, by r²SCAN+rVV10 (48 atoms): 49 s on 16 vCPUs (AMD EPYC).", "r²SCAN+rVV10 relaxation of the solid metal in our DFT code (1 atoms): 8 s on 8 vCPUs (AMD EPYC)."]}